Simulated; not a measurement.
{"subject": "A step of wet etching: the Si–Si bond of Si(SiH₃)₂(OH)–SiH₃, attacked in water by H₂O₂ with H₃O⁺, as an oxidant, with 3 further water molecules", "context": "The cluster is a free molecule that stands for one site of silicon, with no lattice to hold it. The etchant is met in acid peroxide baths. Clusters and etchants are crossed systematically, so this needn't be a workable etch, and one step's rate isn't a film's etch rate.", "cluster_smiles": "O[Si:1]([SiH3])([SiH3])[SiH3:2]", "etchant_smiles": "[OH:3][OH:4].[OH3+]", "numbered_atoms": "1 is the centre, 2 leaves it, and 3 or an atom like it attacks, and parts from 4. Protons on N, O, S and halogens are free to move, so the names are of the starting forms.", "total_charge": 1, "method": {"search": "A learned potential (OrbMol-v2), with a correction for the solvent that we fitted to DFT, searched at random for the complexes, intermediates and saddles, with protons passing directly or by way of the other molecules. It kept only paths on which the named etchant breaks the named bond, though a water may bind the centre too, and which leave the cluster's other bonds whole. So an attack by another of the molecules, on another bond or on a capping group may be faster. Most of that search ran on a quicker network that we taught to copy the potential, which then refined the lowest. A further search sought only a 1,2-shift, in which the oxidant's O binds one end of the bond, and the other end moves on to it as the oxidant splits. All structures are closed shells, so no path by way of radicals, or of the solid's own electrons and holes, was searched.", "structures_and_vibrations": "B3LYP-D4 in PySCF, in a C-PCM continuum of water with SMD's radii (but at least 2 Å for metals), then converged the lowest candidates, followed each saddle downhill to both its ends by relaxations in short steps, and gave the vibrations, by differences of its forces. Its basis is def2-SVP on H to F, and def2-TZVP on heavier atoms without the main groups' f functions, with diffuse functions on N, chalcogens and halogens. Every structure, vibration and energy here is from DFT or beyond. ", "energies": "Final energies are single points by PySCF, in the def2-TZVPD basis with density fitting, in SMD's continuum of water at 25 °C, with SMD18's radii for Br and I and at least 2 Å for each metal. Elements past Kr have def2's scalar-relativistic core potentials, and there is no other relativity, no spin–orbit coupling and no counterpoise correction. The second continuum is C-PCM, with 1.2 times the van der Waals radii (1.32 Å for H, and at least 2.4 Å for metals) and no surface tensions. The values in a vacuum are on the same structures. There most ions with two or more negative charges don't bind their last electrons, which only the basis holds in. CCSD(T) is a composite estimate of its basis limit in a vacuum, with ωB97M-V's solvation energy added: Hartree–Fock in quadruple zeta, MP2's correlation extrapolated from triple and quadruple zeta (both by PySCF), and Psi4's DLPNO-CCSD(T) less its local MP2 in triple zeta, with its normal cut-offs, but for a tight one on pairs and looser ones on triples. The bases are jun-cc-pV(n+d)Z for H, B to F and Al to Cl, cc-pwCVnZ for the d block, and aug-cc-pwCVnZ less its highest diffuse shell for the heavier p block, with core potentials from Cu on. The d block's outer cores and the heavier p block's d shells are correlated, and other cores are frozen. On 14 small reactions of ours, the local approximation was 0.014 eV (0.6% of their mean size) from canonical CCSD(T) on average, and at most 0.04 eV (3%), and bound every complex a little too weakly.", "charges_and_bond_orders": "Charges, Wiberg's bond orders (both in intrinsic atomic orbitals) and frontier levels are ωB97M-V's in SMD. Atoms are numbered by their lines in that point's own structure, and angles are in degrees.", "free_energies": "A free energy adds to each method's energy the zero-point and thermal terms of a rigid rotor and harmonic oscillator, with Grimme's free-rotor entropy for soft modes, at 1 mol/L. Each state is the lowest arrangement that was found for it, with no symmetry number or entropy of conformers, so values are for one bond. Changes of conformer and of hydrogen bonds, the moves of protons away from an intermediate's centre or within the reactants' and products' complexes, and a metal's uptake of water are all taken to be fast.", "barriers_and_rates": "The barrier is the largest rise in free energy along the path, from the separate reactants, their complex, or any intermediate that is reached before that rise's top. B3LYP-D4, with estimated thermal terms, judges which minima off the path are so reached. But where such a minimum seemed deep enough to raise the barrier, and its way in lay within about 30 kJ/mol of that top, ωB97M-V at 25 °C settles it for all methods. Every method's barrier is along the path that is lowest by ωB97M-V, which needn't be its own lowest. Rates are Eyring's, with no tunnelling or recrossing. The continuum is that of pure water at 25 °C at every temperature, which is a rough stand-in for a hot or concentrated bath, and its own entropy is counted in the energy. Bringing molecules together costs a gas's entropy here, so a barrier from the separate reactants probably grows too fast with temperature, by roughly 15 kJ/mol in 100 K, and these rates give no reliable activation energy."}, "known_errors": "These calculations missed their check against measurements, in every method. On 31 measured rates of molecules in water, ωB97M-V's barriers are 13 kJ/mol (17%) off on average, which is over a hundredfold in rate. It orders 49 of 53 clearly different pairs of molecules' rates rightly, but its differences are about as far off as the measured ones are large. Against 19 etch rates of Si, Ge and their compounds, each taken as one site's barrier, it's 27 kJ/mol (30%) off, and orders only 16 of 21 clear pairs rightly, so it doesn't predict selectivities. Its 22 activation energies are 30 kJ/mol (51%) too low on average. No molecule tested an oxidation, fluoride's attack on Si, or any bond of Si or Ge but Si–O, and nothing tested HfO₂, ZrO₂, a low-k film or any III–V compound but AlN. For Si–Si and Si–H bonds, ωB97M-V's barriers are 4 kJ/mol (5%) off on average against five etch rates of silicon, in baths with no oxidant. In our oxidations by peroxides, ωB97M-V is on average 14 kJ/mol (about 12% of the barrier) above CCSD(T) at 100 highest saddles whose O–O is over 1.7 Å, by up to 49, but on average level with it at 292 shorter ones. So a barrier with a long O–O is probably too high, and its choice between two mechanisms with unlike O–O lengths is unreliable. The products' complex is the lowest oxidised form that was found, which may lie further steps beyond the last saddle. In our own tests, three new searches in place of the one, with an earlier and less thorough way of following them up, moved 102 barriers by 4 kJ/mol (6%) on average, 13 of them by over 10, and by at most 26. Converging and vibrating the structures again in a triple-zeta basis on every atom moved 21 smaller cases' barriers by 1.2 kJ/mol (1.4%) on average, and by at most 4. The forces leave out the grid's response. Adding it, on a finer grid, moved 34 structures' free energies by 0.3 kJ/mol on average (0.4% of a typical barrier), and by at most 3.", "separate_reactants": {"about": "The zero of every level is the cluster alone at 1 mol/L, and the etchant together with its waters at 1 mol/L, each in the continuum. That leaves out the coming together of H₂O₂ and H₃O⁺ from a dilute bath, whose free energy is +17 kJ/mol by ωB97M-V at 1 mol/L, from three waters round each. The etchant's waters are arranged as in a further search, for forms with fewer hydrogen bonds, whose softer vibrations lower the free energy. ", "cluster": {"centre": "Si2", "centre's_charge": 0.52, "centre's_neighbours": [{"atoms": "Si2–Si5", "group": "SiH₃, which leaves", "length_ang": 2.355, "bond_order": 0.95, "charge": 0.36}, {"atoms": "Si2–O1", "group": "OH", "length_ang": 1.682, "bond_order": 0.74, "charge": -0.9, "hydrogen_bonds_accepted": 0, "angle_from_the_leaving_atom": 111}, {"atoms": "Si2–Si3", "group": "SiH₃", "length_ang": 2.348, "bond_order": 0.97, "charge": 0.39, "angle_from_the_leaving_atom": 110}, {"atoms": "Si2–Si4", "group": "SiH₃", "length_ang": 2.355, "bond_order": 0.95, "charge": 0.36, "angle_from_the_leaving_atom": 109}], "highest_filled_eV": -9.275, "lowest_empty_eV": 0.667}, "etchant_with_its_waters": {"molecules": "H₂O₂ + H₃O⁺ + 3 H₂O", "highest_filled_eV": -10.837, "imaginary_modes_counted_as_real_per_cm": ["13i"]}}, "mechanism": "oxidation in one step", "lowest_path_found": [{"point": "the reactants' complex", "molecules": "Si₄H₁₀O + H₂O₂ + H₃O⁺ + 3 H₂O", "free_energy_at_25_C_kJ_per_mol": {"ωB97M-V": 23.8, "PBE0-D3(BJ)": 16.7, "r²SCAN-D4": 17.0, "LC-ωPBE-D3(BJ)": 23.1, "ωB97M-V in C-PCM": 21.7}, "energy_without_thermal_terms_by_ωB97M-V_kJ_per_mol": -41.0, "centre": "Si2", "centre's_charge": 0.49, "centre's_neighbours": [{"atoms": "Si2–Si5", "group": "SiH₃, which leaves", "length_ang": 2.349, "bond_order": 0.98, "charge": 0.39}, {"atoms": "Si2–O1", "group": "OH", "length_ang": 1.683, "bond_order": 0.72, "charge": -0.86, "hydrogen_bonds_accepted": 1, "angle_from_the_leaving_atom": 106}, {"atoms": "Si2–Si3", "group": "SiH₃", "length_ang": 2.356, "bond_order": 0.95, "charge": 0.36, "angle_from_the_leaving_atom": 110}, {"atoms": "Si2–Si4", "group": "SiH₃", "length_ang": 2.354, "bond_order": 0.96, "charge": 0.37, "angle_from_the_leaving_atom": 111}]}, {"point": "saddle 1", "what": "Between the two ends of its descents, Si2–O7 forms, Si5–O7 forms, Si2–Si5 breaks, O6–O7 breaks, H23 moves from O7 to O11, H29 moves from O10 to O6 and H31 moves from O11 to O6.", "unstable_mode_per_cm": "612i", "that_mode_mostly_changes": ["O6–O7", "Si2–O7", "Si5–O7", "O10–H29"], "free_energy_at_25_C_kJ_per_mol": {"ωB97M-V": 125.3, "PBE0-D3(BJ)": 108.3, "r²SCAN-D4": 71.1, "LC-ωPBE-D3(BJ)": 148.2, "ωB97M-V in C-PCM": 120.2}, "energy_without_thermal_terms_by_ωB97M-V_kJ_per_mol": 68.3, "centre": "Si2", "centre's_charge": 0.57, "centre's_neighbours": [{"atoms": "Si2–Si5", "group": "SiH₃(O), which leaves", "length_ang": 2.448, "bond_order": 0.76, "charge": 0.43}, {"atoms": "Si2–O1", "group": "OH", "length_ang": 1.672, "bond_order": 0.74, "charge": -0.87, "hydrogen_bonds_accepted": 1, "angle_from_the_leaving_atom": 117}, {"atoms": "Si2–Si3", "group": "SiH₃", "length_ang": 2.348, "bond_order": 0.96, "charge": 0.38, "angle_from_the_leaving_atom": 119}, {"atoms": "Si2–Si4", "group": "SiH₃", "length_ang": 2.373, "bond_order": 0.91, "charge": 0.37, "angle_from_the_leaving_atom": 94}, {"atoms": "Si2–O7", "group": "OH(O)(Si)", "length_ang": 2.311, "bond_order": 0.2, "charge": -0.4, "hydrogen_bonds_accepted": 0, "angle_from_the_leaving_atom": 62}], "other_changing_bonds": [{"atoms": "Si5–O7", "length_ang": 2.444, "bond_order": 0.17}, {"atoms": "O6–O7", "length_ang": 1.668, "bond_order": 0.74}, {"atoms": "O6–H29", "length_ang": 1.077, "bond_order": 0.56}, {"atoms": "O7–H23", "length_ang": 1.027, "bond_order": 0.66}, {"atoms": "O10–H29", "length_ang": 1.403, "bond_order": 0.27}, {"atoms": "O11–H23", "length_ang": 1.564, "bond_order": 0.17}]}, {"point": "the products' complex", "molecules": "Si₄H₁₀O₂ + H₃O⁺ + 4 H₂O", "free_energy_at_25_C_kJ_per_mol": {"ωB97M-V": -505.0, "PBE0-D3(BJ)": -486.2, "r²SCAN-D4": -498.2, "LC-ωPBE-D3(BJ)": -497.0, "ωB97M-V in C-PCM": -512.9}, "energy_without_thermal_terms_by_ωB97M-V_kJ_per_mol": -570.5, "centre": "Si2", "centre's_charge": 1.03, "centre's_neighbours": [{"atoms": "Si2–Si5", "group": "SiH₃(O), which leaves", "length_ang": 3.11, "bond_order": 0, "charge": 1.0}, {"atoms": "Si2–O1", "group": "OH", "length_ang": 1.658, "bond_order": 0.76, "charge": -0.88, "hydrogen_bonds_accepted": 1}, {"atoms": "Si2–Si3", "group": "SiH₃", "length_ang": 2.36, "bond_order": 0.93, "charge": 0.32}, {"atoms": "Si2–Si4", "group": "SiH₃", "length_ang": 2.35, "bond_order": 0.95, "charge": 0.36}, {"atoms": "Si2–O7", "group": "O(Si)", "length_ang": 1.671, "bond_order": 0.7, "charge": -0.99, "hydrogen_bonds_accepted": 1}]}], "barrier": {"at_25_C_kJ_per_mol": {"ωB97M-V": 125.3, "PBE0-D3(BJ)": 108.3, "r²SCAN-D4": 71.1, "LC-ωPBE-D3(BJ)": 148.2, "ωB97M-V in C-PCM": 120.2}, "range_over_the_methods_kJ_per_mol": 77.1, "that_range_as_percent_of_ωB97M-V's_barrier": 62, "by_ωB97M-V_it_runs": "from the separate reactants to saddle 1", "its_parts_by_ωB97M-V_kJ_per_mol": {"energy_in_a_vacuum": -19.0, "the_continuum": 87.3, "zero_point_energy": 0.0, "thermal_enthalpy": -1.0, "minus_T_times_entropy": 58.1}, "the_same_rise_by_the_structures'_B3LYP-D4_kJ_per_mol": 106.3}, "rates": [{"celsius": 25, "barrier_by_ωB97M-V_kJ_per_mol": 125.3, "log10_of_the_rate_per_second_with_1_mol_per_L_of_etchant_with_its_parts_together": {"ωB97M-V": -9.2, "PBE0-D3(BJ)": -6.2, "r²SCAN-D4": 0.3, "LC-ωPBE-D3(BJ)": -13.2, "ωB97M-V in C-PCM": -8.3}}, {"celsius": 80, "barrier_by_ωB97M-V_kJ_per_mol": 136.1, "log10_of_the_rate_per_second_with_1_mol_per_L_of_etchant_with_its_parts_together": {"ωB97M-V": -7.3, "PBE0-D3(BJ)": -4.7, "r²SCAN-D4": 0.8, "LC-ωPBE-D3(BJ)": -10.6, "ωB97M-V in C-PCM": -6.5}}], "another_path": {"mechanism": "oxidation in several steps", "points": ["the reactants' complex", {"point": "saddle 2", "what": "Between the two ends of its descents, Si5–O6 forms, H22 moves from O6 to O8 and H25 moves from O8 to O10.", "unstable_mode_per_cm": "70i", "that_mode_mostly_changes": ["Si5–O6", "O6–H22"], "free_energy_at_25_C_kJ_per_mol": {"ωB97M-V": 128.7, "PBE0-D3(BJ)": 121.5, "r²SCAN-D4": 111.7, "LC-ωPBE-D3(BJ)": 131.3, "ωB97M-V in C-PCM": 139.0}, "energy_without_thermal_terms_by_ωB97M-V_kJ_per_mol": 63.2, "centre": "Si2", "centre's_charge": 0.45, "centre's_neighbours": [{"atoms": "Si2–Si5", "group": "SiH₃(O), which leaves", "length_ang": 2.367, "bond_order": 0.92, "charge": 0.47}, {"atoms": "Si2–O1", "group": "OH", "length_ang": 1.721, "bond_order": 0.68, "charge": -0.84, "hydrogen_bonds_accepted": 1, "angle_from_the_leaving_atom": 108}, {"atoms": "Si2–Si3", "group": "SiH₃", "length_ang": 2.356, "bond_order": 0.97, "charge": 0.38, "angle_from_the_leaving_atom": 109}, {"atoms": "Si2–Si4", "group": "SiH₃", "length_ang": 2.35, "bond_order": 0.97, "charge": 0.38, "angle_from_the_leaving_atom": 119}], "other_changing_bonds": [{"atoms": "Si5–O6", "length_ang": 2.122, "bond_order": 0.23}, {"atoms": "O6–H22", "length_ang": 1.512, "bond_order": 0.21}, {"atoms": "O8–H22", "length_ang": 1.043, "bond_order": 0.64}, {"atoms": "O8–H25", "length_ang": 1.388, "bond_order": 0.28}, {"atoms": "O10–H25", "length_ang": 1.083, "bond_order": 0.56}]}, {"point": "intermediate 1", "what": "an intermediate with the bond whole", "molecules": "Si₄H₁₁O₃⁻ + 2 H₃O⁺ + 2 H₂O", "free_energy_at_25_C_kJ_per_mol": {"ωB97M-V": 123.9, "PBE0-D3(BJ)": 116.5, "r²SCAN-D4": 106.8, "LC-ωPBE-D3(BJ)": 128.3, "ωB97M-V in C-PCM": 137.6}, "energy_without_thermal_terms_by_ωB97M-V_kJ_per_mol": 52.1, "centre": "Si2", "centre's_charge": 0.43, "centre's_neighbours": [{"atoms": "Si2–Si5", "group": "SiH₃(O), which leaves", "length_ang": 2.344, "bond_order": 0.94, "charge": 0.49}, {"atoms": "Si2–O1", "group": "OH", "length_ang": 1.721, "bond_order": 0.66, "charge": -0.83, "hydrogen_bonds_accepted": 1, "angle_from_the_leaving_atom": 113}, {"atoms": "Si2–Si3", "group": "SiH₃", "length_ang": 2.351, "bond_order": 0.98, "charge": 0.38, "angle_from_the_leaving_atom": 111}, {"atoms": "Si2–Si4", "group": "SiH₃", "length_ang": 2.354, "bond_order": 0.96, "charge": 0.37, "angle_from_the_leaving_atom": 110}]}, {"point": "saddle 3", "what": "Between the two ends of its descents, Si2–O7 forms, Si2–Si5 breaks, O6–O7 breaks and H23 moves from O11 to O6.", "unstable_mode_per_cm": "537i", "that_mode_mostly_changes": ["O6–H23", "O6–O7", "O11–H23", "Si2–O7"], "free_energy_at_25_C_kJ_per_mol": {"ωB97M-V": 130.2, "PBE0-D3(BJ)": 114.4, "r²SCAN-D4": 84.6, "LC-ωPBE-D3(BJ)": 147.8, "ωB97M-V in C-PCM": 139.8}, "energy_without_thermal_terms_by_ωB97M-V_kJ_per_mol": 66.7, "centre": "Si2", "centre's_charge": 0.42, "centre's_neighbours": [{"atoms": "Si2–Si5", "group": "SiH₃(O), which leaves", "length_ang": 2.4, "bond_order": 0.76, "charge": 0.61}, {"atoms": "Si2–O1", "group": "OH", "length_ang": 1.716, "bond_order": 0.66, "charge": -0.84, "hydrogen_bonds_accepted": 1, "angle_from_the_leaving_atom": 128}, {"atoms": "Si2–Si3", "group": "SiH₃", "length_ang": 2.351, "bond_order": 0.97, "charge": 0.38, "angle_from_the_leaving_atom": 106}, {"atoms": "Si2–Si4", "group": "SiH₃", "length_ang": 2.361, "bond_order": 0.96, "charge": 0.37, "angle_from_the_leaving_atom": 102}, {"atoms": "Si2–O7", "group": "O(O)(Si)", "length_ang": 2.712, "bond_order": 0.13, "charge": -0.56, "hydrogen_bonds_accepted": 1, "angle_from_the_leaving_atom": 41}], "other_changing_bonds": [{"atoms": "Si5–O7", "length_ang": 1.812, "bond_order": 0.44}, {"atoms": "O6–O7", "length_ang": 1.605, "bond_order": 0.82}, {"atoms": "O6–H23", "length_ang": 1.344, "bond_order": 0.3}, {"atoms": "O11–H23", "length_ang": 1.106, "bond_order": 0.53}]}, "the products' complex"], "barrier_at_25_C_kJ_per_mol": {"ωB97M-V": 130.2, "PBE0-D3(BJ)": 121.5, "r²SCAN-D4": 111.7, "LC-ωPBE-D3(BJ)": 147.8, "ωB97M-V in C-PCM": 139.8}}, "net_reaction": {"about": "That bond's reaction with the neutral reagent, between separate molecules in the continuum with no explicit water, each at 1 mol/L but for water, which is pure. The path's own products may differ from these, as by taking up water. Against eight measured equilibria, ωB97M-V's net reactions are 28 kJ/mol (109%) too favourable for the four in which HF replaces a borate's OH, and 6 (47%) off on average for the rest.", "smiles": "OO + O[Si]([SiH3])([SiH3])[SiH3] >> O + O[Si]([SiH3])([SiH3])O[SiH3]", "free_energy_at_25_C_kJ_per_mol": {"ωB97M-V": -517.2, "PBE0-D3(BJ)": -489.3, "r²SCAN-D4": -503.6, "LC-ωPBE-D3(BJ)": -505.8, "CCSD(T)": -525.8, "ωB97M-V in C-PCM": -519.5}, "energy_without_thermal_terms_by_ωB97M-V_kJ_per_mol": -532.8}, "other_saddles_or_held_points": {"about": "These are the structures' own B3LYP-D4 energies, with no thermal terms, above the reactants' complex. None is on the paths above.", "list": [{"between": ["the reactants' complex", "a side reaction's product"], "is_a_saddle": true, "energy_kJ_per_mol": 56.8, "changing_bonds_ang": ["O–Si 2.04", "Si–O 1.95", "O–H 1.22", "O–H 1.20"]}, {"between": ["the products' complex", "a side reaction's product"], "is_a_saddle": true, "energy_kJ_per_mol": 86.1, "changing_bonds_ang": ["O–Si 2.00", "Si–Si 2.42", "Si–O 2.89", "Si–O 2.55", "O–O 1.64"]}, {"between": ["the reactants' complex", "an adduct"], "is_a_saddle": true, "energy_kJ_per_mol": 91.9, "changing_bonds_ang": ["Si–O 1.90", "O–H 1.18", "O–H 1.24"]}, {"between": ["the products' complex", "an adduct"], "is_a_saddle": true, "energy_kJ_per_mol": 96.9, "changing_bonds_ang": ["Si–Si 2.43", "Si–O 1.80", "Si–O 2.61", "O–O 1.64", "O–H 1.48", "O–H 1.05"]}, {"between": ["the reactants' complex", "the products' complex"], "is_a_saddle": true, "energy_kJ_per_mol": 102.2, "changing_bonds_ang": ["Si–Si 2.43", "Si–O 2.67", "Si–O 1.84", "O–O 1.63", "O–H 1.48", "O–H 1.47", "O–H 1.06", "O–H 1.05"]}, {"between": ["the products' complex", "an intermediate with the bond whole"], "is_a_saddle": true, "energy_kJ_per_mol": 109.6, "changing_bonds_ang": ["O–H 1.07", "Si–Si 2.42", "Si–O 2.56", "Si–O 1.79", "O–O 1.58", "O–H 1.47", "O–H 1.41", "O–H 1.05"]}]}, "starts_in_the_search": 15625, "series": ["Si–SiH₃, with OH or SiH₃ on the centre, in which what changes is the number of SiH₃ groups on the centre", "Si(OH)–SiH₃, with SiH₃ or GeH₃ on the centre, in which what changes is the number of GeH₃ groups on the centre", "M(OH) with three M′H₃ groups, one of which leaves, in which what changes is the elements M and M′", "Si(SiH₃)(OH)R–SiH₃, in which what changes is the group R on the centre", "Si(SiH₃)₂(OH)–SiH₃ with each etchant"], "structures_ang": {"the separate cluster": ["O 1.769 0.957 -0.796", "Si 0.400 0.199 -0.180", "Si 0.738 -2.098 -0.523", "Si 0.139 0.630 2.121", "Si -1.545 0.896 -1.312", "H 1.812 1.925 -0.749", "H 1.955 -2.570 0.191", "H -0.440 -2.839 0.001", "H 0.890 -2.403 -1.970", "H 1.317 0.153 2.893", "H -0.026 2.088 2.373", "H -1.073 -0.075 2.619", "H -1.761 2.358 -1.143", "H -2.724 0.178 -0.758", "H -1.449 0.602 -2.767"], "the reactants' complex": ["O -0.781 0.170 -0.072", "Si -1.170 -1.467 -0.014", "Si 0.581 -2.721 0.941", "Si -3.122 -1.784 1.263", "Si -1.508 -2.132 -2.242", "O 0.274 1.413 -2.139", "O 1.507 0.701 -2.328", "O -0.487 1.504 2.283", "O 2.683 0.341 0.164", "O 0.982 3.725 -0.812", "O 1.751 2.440 1.251", "H -0.695 0.656 0.785", "H 1.023 -2.102 2.219", "H 1.753 -2.821 0.031", "H 0.090 -4.096 1.227", "H -4.255 -0.998 0.705", "H -2.903 -1.355 2.671", "H -3.492 -3.225 1.260", "H -0.312 -1.788 -3.060", "H -1.710 -3.604 -2.285", "H -2.695 -1.464 -2.835", "H -0.132 0.955 -1.341", "H 1.247 -0.058 -2.885", "H -1.185 2.141 2.509", "H 2.309 0.368 -0.747", "H -0.391 0.933 3.063", "H 1.460 3.017 0.443", "H 3.647 0.342 0.052", "H 0.751 2.972 -1.409", "H 1.695 4.209 -1.258", "H 2.177 1.587 0.844", "H 0.910 2.141 1.716"], "saddle 1": ["O -0.452 -1.225 -1.111", "Si 0.794 -1.102 -0.003", "Si 0.282 -2.029 2.093", "Si 2.451 -2.480 -0.996", "Si 2.181 0.912 -0.121", "O -1.680 1.655 0.533", "O -0.179 0.929 0.513", "O -0.553 0.652 -3.166", "O -2.885 -0.610 0.072", "O -1.436 2.704 -1.698", "O 0.285 1.368 3.023", "H -1.356 -1.041 -0.761", "H 1.423 -1.812 3.020", "H 0.066 -3.493 1.943", "H -0.946 -1.424 2.668", "H 2.979 -1.859 -2.241", "H 1.879 -3.812 -1.333", "H 3.577 -2.664 -0.043", "H 2.211 1.973 0.910", "H 1.916 1.483 -1.462", "H 3.539 0.292 -0.123", "H -2.242 0.821 0.398", "H 0.007 1.124 1.504", "H -0.461 -0.065 -2.497", "H 0.349 0.815 -3.483", "H -1.112 1.971 -2.298", "H -3.086 -1.147 0.857", "H -3.699 -0.598 -0.457", "H -1.619 2.134 -0.429", "H -2.279 3.007 -2.072", "H -0.513 1.240 3.563", "H 0.562 2.282 3.195"], "the products' complex": ["O -0.989 -0.238 -1.111", "Si 0.476 -1.011 -1.035", "Si 1.630 -0.715 -3.072", "Si 0.016 -3.251 -0.495", "Si 2.509 0.877 0.370", "O -1.585 0.538 2.542", "O 1.382 -0.339 0.198", "O -0.599 2.623 1.438", "O -0.831 2.441 -1.309", "O 0.471 -0.990 2.814", "O -2.934 -0.668 0.736", "H -0.982 0.745 -1.260", "H 2.931 -1.433 -3.048", "H 1.891 0.730 -3.314", "H 0.807 -1.247 -4.190", "H -0.855 -3.848 -1.540", "H -0.669 -3.342 0.822", "H 1.288 -4.018 -0.432", "H 2.598 1.189 1.812", "H 3.817 0.401 -0.139", "H 2.081 2.066 -0.401", "H -2.186 0.074 1.846", "H 0.868 -0.904 1.922", "H -1.002 3.451 1.742", "H -1.213 1.391 2.100", "H -0.704 2.618 0.456", "H -0.026 2.734 -1.767", "H -1.560 2.914 -1.743", "H -0.789 -0.087 2.698", "H 0.234 -1.927 2.903", "H -3.762 -0.233 0.480", "H -2.314 -0.540 -0.024"], "saddle 2": ["O -0.613 0.035 2.524", "Si -1.701 -0.008 1.191", "Si -3.785 0.836 1.895", "Si -1.954 -2.301 0.739", "Si -0.846 1.411 -0.498", "O -0.360 -0.425 -1.443", "O 0.140 -0.163 -2.795", "O 1.707 -1.415 -0.325", "O 2.679 -0.162 -2.437", "O 1.800 -0.723 2.045", "O 3.301 2.239 -1.850", "H -0.602 0.842 3.064", "H -4.408 -0.022 2.939", "H -4.703 0.894 0.726", "H -3.642 2.210 2.448", "H -2.830 -2.468 -0.451", "H -0.658 -2.979 0.482", "H -2.606 -2.989 1.888", "H -1.655 1.668 -1.720", "H -1.215 2.698 0.267", "H 0.619 1.675 -0.580", "H 0.816 -1.068 -0.743", "H -0.218 -0.906 -3.311", "H 2.610 -0.682 -1.582", "H 1.786 -1.025 1.005", "H 1.684 -2.384 -0.380", "H 2.962 0.802 -2.190", "H 1.696 -0.123 -2.731", "H 0.857 -0.399 2.286", "H 2.405 0.034 2.140", "H 2.606 2.577 -1.259", "H 4.126 2.319 -1.344"], "intermediate 1": ["O -0.473 -0.992 -0.332", "Si 0.427 -0.451 -1.695", "Si -1.079 0.737 -3.055", "Si 1.141 -2.358 -2.876", "Si 2.264 0.886 -1.121", "O 1.665 0.934 0.837", "O 1.538 -0.384 1.453", "O -2.229 0.446 0.750", "O -2.108 -1.239 3.264", "O -0.530 2.021 1.688", "O -0.007 0.164 3.477", "H 0.124 -1.105 0.439", "H -0.364 1.197 -4.275", "H -1.618 1.928 -2.344", "H -2.230 -0.107 -3.477", "H 2.096 -3.160 -2.062", "H 1.824 -1.964 -4.137", "H -0.008 -3.238 -3.227", "H 2.122 2.355 -0.875", "H 2.699 0.991 -2.602", "H 3.480 0.173 -0.632", "H -1.608 1.211 1.120", "H 2.459 -0.672 1.591", "H -1.572 -0.188 0.238", "H 0.670 -0.171 2.799", "H -2.863 0.825 0.116", "H -2.504 -0.915 2.434", "H -1.950 -2.187 3.121", "H -0.573 2.987 1.627", "H 0.346 1.704 1.270", "H -0.838 -0.460 3.418", "H -0.299 1.032 3.071"], "saddle 3": ["O 0.795 1.467 -0.855", "Si -0.832 1.098 -1.256", "Si -0.614 -0.002 -3.322", "Si -1.997 3.130 -1.555", "Si -2.414 -0.177 0.023", "O -1.021 -1.270 2.344", "O -0.896 -0.441 0.976", "O 2.489 -0.440 -0.421", "O 0.773 -2.268 -0.208", "O 3.069 -0.144 2.144", "O 1.272 -1.884 2.948", "H 0.932 2.108 -0.138", "H -1.922 -0.550 -3.766", "H -0.108 0.912 -4.383", "H 0.348 -1.131 -3.199", "H -1.028 4.260 -1.624", "H -2.791 3.136 -2.813", "H -2.927 3.394 -0.424", "H -2.739 -1.623 -0.169", "H -3.204 0.447 1.125", "H -3.288 0.354 -1.160", "H -1.329 -0.569 2.947", "H 0.245 -1.573 2.681", "H 2.801 -0.299 0.525", "H 1.842 -1.263 -0.384", "H 1.876 0.349 -0.630", "H 0.075 -1.682 0.184", "H 0.424 -2.557 -1.066", "H 2.919 0.765 2.457", "H 3.970 -0.374 2.429", "H 1.328 -1.984 3.915", "H 1.952 -1.187 2.674"]}, "run_times": ["search by a learned potential (OrbMol-v2) plus a model of solvation, 4 runs (32 atoms): 355 to 899 s each on 32 vCPUs (AMD EPYC, Intel Xeon).", "convergence of saddles, with the descents to their ends, by B3LYP-D4 in C-PCM water, in PySCF, 15 runs (32 atoms): 152 to 1,942 s each on 16 vCPUs (AMD EPYC, Intel Xeon).", "relaxation of the lowest candidates by B3LYP-D4 in C-PCM water, in PySCF, 6 runs (32 atoms): 387 to 1,472 s each on 16 vCPUs (AMD EPYC, Intel Xeon).", "vibrations by B3LYP-D4 in C-PCM water, in PySCF, 6 runs (32 atoms): 785 to 1,000 s each on 32 vCPUs (AMD EPYC, Intel Xeon).", "def2-TZVPD single points in PySCF, in four functionals in SMD water, and in ωB97M-V also in C-PCM and a vacuum, 13 runs (32 atoms): 632 to 1,457 s each on 8 vCPUs (AMD EPYC, Intel Xeon).", "search by a learned potential (OrbMol-v2) plus a model of solvation, 4 runs (15 to 17 atoms): 21 to 549 s each on 16 vCPUs (AMD EPYC, Intel Xeon).", "relaxation of the lowest candidates by B3LYP-D4 in C-PCM water, in PySCF, 9 runs (3 to 17 atoms): 17 to 224 s each on 4 vCPUs (AMD EPYC).", "vibrations by B3LYP-D4 in C-PCM water, in PySCF, 3 runs (15 to 17 atoms): 125 to 222 s each on 16 vCPUs (AMD EPYC, Intel Xeon).", "search by a learned potential (OrbMol-v2) plus a model of solvation, 2 runs (3 to 4 atoms): 10 to 60 s each on 4 vCPUs (AMD EPYC).", "vibrations by B3LYP-D4 in C-PCM water, in PySCF, 2 runs (3 to 4 atoms): 7 to 13 s each on 4 vCPUs (AMD EPYC).", "def2-TZVPD single points in PySCF, in four functionals in SMD water, and in ωB97M-V also in C-PCM and a vacuum, 5 runs (3 to 17 atoms): 18 to 254 s each on 4 vCPUs (AMD EPYC)."]}